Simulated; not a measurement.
{"material": "amorphous Ta₆₁Si₃₄Hf₅ oxide", "family": "amorphous high-κ oxides", "design": {"base": "Ta", "second": "Hf", "second_percent": 5, "third": "Si", "third_percent": 34, "fourth": null, "fourth_percent": 0, "nitrogen": 0}, "nominal_atomic_percent": {"Hf": 1.51, "O": 69.74, "Si": 10.29, "Ta": 18.46}, "method": "One cell of this glass, which learned potentials quenched from the melt and DFT then relaxed. One cell's values scatter about the glass's. Springs kept the hot anions from pairing. So fast a quench leaves more disorder than a real glass has, and the composition may really crystallise or unmix. VASP then calculated the cells in r²SCAN+rVV10 at one k-point, without spin. A cell counts as relaxed if no force is over 0.15 eV/Å. A learned potential proposes how the ions follow a strain or a field, and directions in which it slides are pinned. That can leave one cell's modulus a fifth too high. The moduli are Voigt's averages, an upper bound. Neighbours are counted within 1.32 times the cation's usual distance to its three nearest anions, and their means are over the cations. The mean bond length averages each kind of bond's median. The formation energy is from the elements' crystals and molecules, whose runs had their own cutoff and k-meshes, with no correction. The electrons' responses are plain r²SCAN's. The spectrum is of independent electrons on a finer mesh, with the empty bands raised by HSE06's shift. Tauc's line is fitted where α is 30,000 to 200,000 per cm, and no gap is given where it ends well below the cells' lowest transitions. The index is at 633 nm, from ε∞ in a finite field, with that spectrum's dispersion.", "check_against_measurements": {"summary": "Against measurements on dense films and bulk glasses of oxides and oxynitrides, this method's mean error, and its root-mean-square error in a change, were: density 1% low and 5% (45 cases); Young's modulus 18% low and 21% (29 cases); index 1% high and 3% (34 cases); dielectric constant κ 3% low and 37% (76 cases); Tauc gap 13% low and 23% (31 cases, and 1 with no value). Over amorphous materials of all sorts, they were 1% high and 2% for 50 bond lengths, and 1% high and 13% for 53 coordination numbers. No formation energy or thermal conductivity was compared.", "properties": {"density": {"bar": "met", "least_change_taken_as_resolved": "12%"}, "Young's modulus": {"bar": "missed, with an error in a change of 21% (23% among films), against a bar of 11% and 64% for predicting no change", "least_change_taken_as_resolved": "26%"}, "refractive index": {"bar": "missed, with an error in a change of 4.1% among films, against a bar of 3.5% and 19% for predicting no change", "least_change_taken_as_resolved": "7%"}, "dielectric constant κ": {"bar": "missed, with an error in a change of 37% (45% among films), against a bar of 15% and 90% for predicting no change", "least_change_taken_as_resolved": "57%"}, "Tauc gap": {"bar": "missed, with an error in a change of 23%, against a bar of 9% and 39% for predicting no change", "least_change_taken_as_resolved": "26%"}, "mean bond length": {"bar": "missed, with an error in a change of 2.7% among films, against a bar of 2% and 22% for predicting no change", "least_change_taken_as_resolved": "4%"}, "mean coordination number": {"bar": "missed, with an error in a change of 13% (15% among films), against a bar of 10% and 69% for predicting no change", "least_change_taken_as_resolved": "17%"}}}, "atoms_in_the_cell": {"Hf": 2, "O": 69, "Si": 10, "Ta": 18}, "density_g_per_cm3": 5.707, "youngs_modulus_gpa": 80.245, "mean_coordination": 4.9, "mean_bond_length_angstrom": 1.856, "formation_energy_ev_per_atom": -3.015, "bulk_modulus_gpa": 46.811, "shear_modulus_gpa": 33.042, "failures": [], "structure_from_the_learned_potential": {"cubic_cell_side_angstrom": 11.344, "positions_angstrom": {"Hf": [[2.352, 5.973, 4.729], [8.477, 10.716, 9.543]], "O": [[0.298, 9.31, 1.273], [5.157, 5.631, 8.315], [6.503, 3.159, 6.59], [1.358, 9.38, 4.589], [4.974, 9.459, 1.164], [0.877, 3.372, 11.238], [3.318, 7.752, 4.652], [3.534, 5.319, 3.238], [1.846, 7.678, 11.083], [9.809, 9.703, 10.752], [2.179, 7.933, 2.378], [5.861, 6.793, 2.79], [0.188, 0.76, 0.354], [0.275, 6.516, 1.34], [4.666, 0.664, 1.992], [1.417, 6.061, 6.561], [9.053, 9.334, 8.215], [10.785, 4.186, 2.649], [9.521, 7.559, 2.15], [5.354, 2.723, 8.946], [3.824, 2.36, 6.504], [10.718, 11.045, 4.168], [6.811, 9.666, 10.032], [7.658, 8.43, 3.719], [9.829, 1.067, 2.063], [8.653, 0.375, 0.036], [5.869, 6.676, 10.645], [2.905, 2.131, 9.841], [3.509, 0.066, 8.039], [7.322, 0.667, 8.054], [0.653, 2.163, 8.252], [7.34, 7.195, 8.7], [9.524, 2.979, 0.468], [7.252, 2.01, 1.594], [5.089, 2.614, 3.948], [1.725, 4.016, 4.636], [7.352, 0.321, 4.29], [2.755, 4.581, 8.728], [3.328, 10.118, 3.069], [4.255, 9.06, 9.956], [9.017, 10.141, 2.279], [9.086, 0.6, 6.064], [8.782, 5.802, 3.881], [5.87, 5.053, 4.476], [10.009, 0.526, 8.95], [7.323, 9.53, 6.353], [4.749, 2.719, 0.266], [0.3, 1.701, 5.651], [2.891, 10.782, 0.39], [3.099, 7.125, 8.197], [9.491, 2.48, 4.235], [0.071, 4.646, 8.762], [1.725, 9.821, 9.194], [6.977, 7.02, 6.027], [0.43, 6.489, 4.089], [2.683, 0.261, 5.542], [7.337, 4.669, 9.133], [10.726, 4.373, 5.914], [9.07, 2.737, 7.784], [5.618, 4.301, 1.968], [0.768, 2.115, 2.897], [7.559, 2.28, 10.283], [4.887, 0.497, 10.271], [0.101, 10.869, 6.973], [0.224, 7.323, 8.583], [7.391, 8.425, 1.014], [3.819, 5.117, 6.244], [5.292, 0.267, 6.123], [9.637, 6.885, 6.793]], "Si": [[8.309, 1.932, 0.329], [5.089, 5.393, 2.998], [8.37, 8.658, 2.277], [3.624, 5.616, 7.831], [2.595, 8.814, 3.692], [3.925, 10.608, 1.649], [3.804, 0.72, 6.602], [4.51, 2.072, 10.146], [6.397, 5.987, 9.256], [1.105, 7.894, 1.18]], "Ta": [[11.219, 2.416, 1.26], [10.52, 6.061, 2.844], [7.161, 11.339, 6.21], [5.474, 2.384, 1.993], [5.009, 3.531, 5.597], [9.172, 0.731, 3.862], [3.416, 10.675, 9.85], [1.762, 7.977, 9.24], [0.099, 3.205, 4.463], [10.4, 1.375, 7.414], [10.34, 10.658, 0.868], [1.446, 3.356, 9.42], [5.942, 8.551, 11.166], [7.186, 6.662, 4.244], [8.212, 7.99, 7.278], [11.119, 5.687, 7.24], [0.869, 11.047, 5.361], [7.263, 2.85, 8.512]]}}, "structure_relaxed_by_dft": {"cubic_cell_side_angstrom": 11.33, "positions_angstrom": {"Hf": [[2.329, 5.951, 4.72], [8.48, 10.697, 9.541]], "O": [[0.302, 9.305, 1.287], [5.164, 5.61, 8.29], [6.503, 3.148, 6.563], [1.351, 9.334, 4.602], [4.962, 9.416, 1.176], [0.92, 3.385, 11.244], [3.327, 7.719, 4.656], [3.48, 5.302, 3.195], [1.849, 7.665, 11.081], [9.788, 9.686, 10.752], [2.162, 7.894, 2.39], [5.806, 6.789, 2.745], [0.207, 0.766, 0.338], [0.24, 6.502, 1.329], [4.691, 0.638, 1.994], [1.427, 6.029, 6.566], [9.033, 9.325, 8.202], [10.794, 4.173, 2.663], [9.557, 7.641, 2.241], [5.36, 2.71, 8.919], [3.799, 2.38, 6.514], [10.704, 11.007, 4.148], [6.799, 9.665, 10.035], [7.594, 8.432, 3.708], [9.858, 1.083, 2.067], [8.665, 0.389, 0.044], [5.861, 6.643, 10.631], [2.909, 2.103, 9.828], [3.496, 0.075, 8.025], [7.317, 0.688, 8.041], [0.662, 2.16, 8.244], [7.321, 7.201, 8.68], [9.54, 2.991, 0.48], [7.267, 2.015, 1.6], [5.074, 2.606, 3.952], [1.749, 3.987, 4.671], [7.327, 0.345, 4.277], [2.762, 4.585, 8.726], [3.307, 10.092, 3.071], [4.232, 9.049, 9.945], [8.967, 10.182, 2.288], [9.071, 0.588, 6.045], [8.718, 5.786, 3.822], [5.807, 5.065, 4.456], [10.002, 0.531, 8.955], [7.285, 9.521, 6.332], [4.763, 2.706, 0.257], [0.297, 1.687, 5.644], [2.896, 10.778, 0.405], [3.117, 7.135, 8.163], [9.491, 2.475, 4.228], [0.062, 4.633, 8.771], [1.706, 9.834, 9.202], [6.965, 6.989, 6.017], [0.405, 6.479, 4.102], [2.678, 0.264, 5.52], [7.351, 4.662, 9.104], [10.729, 4.362, 5.922], [9.078, 2.724, 7.748], [5.61, 4.285, 1.962], [0.807, 2.108, 2.908], [7.57, 2.289, 10.264], [4.906, 0.479, 10.252], [0.091, 10.847, 6.963], [0.26, 7.307, 8.572], [7.407, 8.402, 1.004], [3.808, 5.121, 6.229], [5.274, 0.282, 6.123], [9.634, 6.887, 6.776]], "Si": [[8.317, 1.952, 0.327], [5.039, 5.386, 2.965], [8.346, 8.684, 2.288], [3.626, 5.62, 7.816], [2.59, 8.781, 3.699], [3.928, 10.578, 1.66], [3.785, 0.738, 6.591], [4.519, 2.055, 10.123], [6.402, 5.972, 9.236], [1.09, 7.878, 1.184]], "Ta": [[11.237, 2.425, 1.273], [10.481, 6.061, 2.845], [7.142, 0.007, 6.198], [5.477, 2.369, 1.989], [4.99, 3.536, 5.589], [9.158, 0.72, 3.854], [3.395, 10.682, 9.842], [1.796, 7.984, 9.236], [0.101, 3.206, 4.464], [10.412, 1.359, 7.402], [10.335, 10.669, 0.879], [1.455, 3.36, 9.415], [5.934, 8.524, 11.153], [7.127, 6.658, 4.218], [8.189, 7.988, 7.247], [11.105, 5.695, 7.255], [0.866, 11.02, 5.345], [7.271, 2.834, 8.478]]}}, "run_times": ["melt and quench on the learned potential PET-MAD-S 1.6 (with VASP's single points, to correct its pressure), 6 runs (96 to 99 atoms): 6,084 to 6,690 s each on 4 vCPUs (AMD EPYC).", "r²SCAN+rVV10 relaxation in VASP, 6 runs (96 to 99 atoms): 508 to 1,295 s each on 16 vCPUs (AMD EPYC, Intel Xeon).", "r²SCAN response to a field in VASP, 4 runs (96 to 99 atoms): 1,828 to 2,428 s each on 16 vCPUs (AMD EPYC, Intel Xeon).", "r²SCAN+rVV10 force constants in VASP, 4 runs (96 to 99 atoms): 330 to 727 s each on 16 vCPUs (AMD EPYC).", "r²SCAN+rVV10 elastic constants in VASP, 5 runs (96 to 99 atoms): 598 to 1,299 s each on 16 vCPUs (AMD EPYC, Intel Xeon).", "HSE06 levels in VASP, 4 runs (96 to 99 atoms): 120 to 323 s each on 16 vCPUs (AMD EPYC, Intel Xeon).", "r²SCAN optical spectrum in VASP, 4 runs (96 to 99 atoms): 344 to 905 s each on 16 vCPUs (AMD EPYC, Intel Xeon).", "r²SCAN+rVV10 elastic constants in VASP, with no result: 1,116 s on 16 vCPUs (Intel Xeon)."]}